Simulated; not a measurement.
{"formula": "SrZn2Ti2O7", "space_group": "Imm2", "property": "refractive index and optical absorption", "method": {"name": "r²SCAN by independent particles, moved to HSE06's gap, without excitons, local fields, phonons or spin–orbit coupling", "program": "dft", "known_error": "In our tests on 54 crystals with direct gaps over 1.2 eV, it missed the refractive index measured below the gap by 3% on average, while Abbe numbers were about a quarter too high, and absorption near the edge was often only half the measured."}, "notes": ["The onsets share the error of HSE06's gap. In our tests on 35 oxides of early transition metals to which it gave over 4 eV, HSE06's gap was always wider than the measured one, mostly an edge of absorption, by 1.0 eV on average.", "Coordinates of k are in the reciprocal axes of the conventional cell.", "The remaining notes are on the crystal's structure and ground state.", "The gap in r²SCAN is typically 20 to 30% too narrow, by our tests."], "structure": {"cell": {"a": 3.667, "b": 16.133, "c": 4.933}, "sites": [["Sr", "2a", 0, 0, 0], ["Zn", "4d", 0, 0.2736, 0.4591], ["Ti", "4d", 0, 0.3876, 0.9656], ["O", "2b", 0, 0.5, 0.8488], ["O", "4d", 0, 0.1179, 0.3637], ["O", "4d", 0, 0.2668, 0.8646], ["O", "4d", 0, 0.3928, 0.3286]], "relaxed_in": "r²SCAN", "starting_structure": "a calculated one from the Alexandria database"}, "values": {"refractive_index_at_long_wavelengths": 2.04, "electronic_permittivity": 4.14, "refractive_index_at_589_nm": 2.09, "refractive_index_at_589_nm_by_polarisation": {"along a": 2.15, "along b": 2.06, "along c": 2.05}, "birefringence_at_long_wavelengths": 0.085, "birefringence_at_589_nm": 0.105, "abbe_number": 29, "onset_of_direct_absorption_at_1_per_μm_eV": 4.84, "onset_above_band_gap_eV": 0.67, "onset_of_direct_absorption_at_10_per_μm_eV": 4.89, "direct_absorption_at_589_nm_per_μm": 0, "efficiency_of_an_ideal_solar_cell_0.5_μm_thick_by_direct_absorption_percent": 0.0}, "ground_state": {"method": "r²SCAN", "program": "dft", "energy_above_hull_meV_per_atom": 56, "magnetic_order": "none"}, "notes_on_the_results": {"notes": ["Every transition is moved up by 1.30 eV, which makes the least direct gap 4.84 eV, as in HSE06. The band gap in HSE06 is 4.17 eV, and without phonons nothing is absorbed between the two.", "The transition across r²SCAN's least direct gap, at a point near k = (0, 1, 0.31), is weak: its Kane energy 2|p|²/m is 0.52 eV, as a mean over polarisations (1.6 along a, 0.00 along b and 0.00 along c). The first transition at that point whose mean Kane energy is 1 eV or more lies 1.96 eV higher. But absorption is strong just above that gap, so the transition across the least direct gap doesn't describe the edge.", "Some polarisation reaches 1 per μm at 4.84 eV, and at 5.16 eV all of them do, a spread of 0.32 eV. By axis, it is first reached at 4.84 eV along a, 4.88 eV along b and 5.16 eV along c.", "Up to 12 eV, the mean ε₂, smoothed, has peaks of 3.1 at 5.2 eV, 5.7 at 6.5 eV, 5.2 at 7.6 eV and 5.2 at 9.2 eV."]}, "run_times": {"this_property": ["HSE06 single point with band energies (12 atoms, 72 k-points, bands at 4 k-points): 52 s on 16 vCPUs (AMD EPYC).", "r²SCAN single point with independent-particle optics, 2 runs (12 atoms, 120 k-points): 26 s (1 k-point for the optics, 36 empty bands) and 3.1 min (49 empty bands) on 4 vCPUs (AMD EPYC).", "Together these used 28 vCPU-minutes."]}}